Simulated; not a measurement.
{"formula": "CuAuO2", "space_group": "C2/m", "property": "optical response and colour of a metal", "method": {"name": "r²SCAN", "program": "dft", "known_error": "In our tests on 21 metals, its reflectance near 633 nm missed the measured one by 4 percentage points in the median, but by 19 to 28 in copper, TiN and AuAl₂, and in an earlier test by 38 in VN."}, "notes": ["The spectrum is that of independent particles, without local fields or spin–orbit coupling. The free electrons' damping isn't calculated, but taken as 0.1 eV. The transitions between bands are smeared by 0.1 eV, and their lifetimes, which would smooth peaks and dips, are left out.", "A reflectance is a flat surface's at normal incidence, and the colour is that of its mirror reflection in daylight. They and ε are means over polarisations. The film is free-standing and has that mean ε, and the sunlight is AM1.5G. The sphere is far smaller than the wavelength, and a value for a range is a mean over photon energy. The dip is the lowest clear local minimum from 390 to 750 nm, and its place is only rough.", "The lowest plasmon is taken as the first energy at which ε₁ rises through zero with an ε₂ under 2, or under 5 if that zero is sharp. The strongest peak of energy loss can lie far higher.", "The remaining notes are on the crystal's structure and ground state.", "r²SCAN binds monovalent Cu in oxides too weakly against divalent Cu and the metal, by about 0.1 eV for each Cu atom in our test against measurement. So it makes Cu₂O unstable against CuO and Cu, though the real one is stable.", "Without a U, r²SCAN can turn an insulating oxide or halide with moments into a metal.", "r²SCAN can give a metal moments that are too large, or that the real one lacks, and can choose the wrong order."], "caution": "The crystal's structure or ground state is in some doubt; see the notes after the results.", "structure": {"cell": {"a": 6.045, "b": 2.787, "c": 6.08, "beta": 97.59}, "sites": [["Cu", "2a", 0, 0, 0], ["Au", "2d", 0, 0.5, 0.5], ["O", "4i", 0.4102, 0, 0.1716]], "relaxed_in": "r²SCAN", "starting_structure": "a calculated one from the Materials Project"}, "values": {"unscreened_plasma_energy_of_free_electrons_eV": 2.97, "least_unscreened_plasma_energy_over_polarisations_eV": 1.14, "polarisation_of_plasmon_and_onset": "in the direction in which the crystal conducts best", "lowest_plasmon_eV": 7.5, "interband_onset_eV": null, "reflectance_percent": {"450 nm": 34, "550 nm": 39, "633 nm": 41, "650 nm": 41}, "permittivity_at_633_nm": {"ε1": -0.32, "ε2": 8.6}, "dip_in_reflectance": {"wavelength_nm": 480, "reflectance_percent": 31}, "interband_ε2": {"0.5 eV": 40, "0.75 eV": 15, "1 eV": 11, "1.25 eV": 12, "1.5 eV": 13, "2 eV": 8.0, "3 eV": 4.3, "5 eV": 7.0}, "plasmonic_quality_−ε1/ε2_at_633_nm": 0.04, "colour_CIELAB": {"L*": 68, "a*": 2, "b*": 6, "C*": 7}, "sunlight_absorbed_by_an_opaque_piece_percent": 58, "daylight_through_a_10_nm_film_percent": 51, "width_of_hyperbolic_range_eV": 0.57, "absorption_of_a_small_sphere_in_water_um2_per_um3": {"400 to 700 nm": 21, "700 to 1350 nm": 6.4}, "mean_interband_ε2_from_800_to_2500_nm": 16}, "ground_state": {"method": "r²SCAN", "program": "dft", "energy_above_hull_meV_per_atom": 24, "magnetic_order": "ferromagnetic", "kind_of_order_is_decided_in_this_method": false}, "notes_on_the_results": {"notes": ["The free electrons' plasma energy is 2.97 eV (4.5 along b, 2.1 along c and 1.1 perpendicular to the bc plane). The plasmon is given for light polarised in the direction in which the crystal conducts best. That polarisation's ε₁ first rises through zero at 2.50 eV, but with an ε₂ of 4.3 that is too damped to count as a plasmon. With such a loss a zero counts only if its width is under a fifth of its energy, and this one's width is 0.54 eV. The lowest zero that is sharp, or has little loss, is the plasmon at 7.50 eV.", "Up to 8 eV, the mean ε₂ of the transitions between bands has local peaks of 43 at 0.4 eV, 5.9 at 3.4 eV and 7.1 at 5.0 eV. For light polarised in the direction in which the crystal conducts best, the ε₂ of the transitions between bands is already over 1 at 0.3 eV, the lowest energy that is looked at, so no onset is given. A clear window, in which it stays under 1 just above the plasmon, is looked for only where the plasmon lies under 5 eV.", "At 633 nm, by axis, ε is −7.3 + 7.9i along b, 1.7 + 12i at 29° from c and 4.7 + 6.2i at 22° from a. Depending on the polarisation, the reflectance runs from 11 to 63%, a contrast of 52 points.", "Between 0.5 and 5 eV, a small sphere of it in water absorbs with its most prominent peak at 3.00 eV, where its cross-section for each volume is 32 μm² per μm³ and ε is −1.8 + 4.7i for the polarisation that absorbs most. By 5 eV that cross-section has risen further, to 50. The sphere's plasmon needs ε₁ near −3.5 and a small ε₂.", "From 0.66 eV to 1.23 eV the crystal is hyperbolic: ε₁ is negative for one polarisation and positive for another, and in both larger in size than ε₂. The loss matters least at 0.92 eV, where ε is −36 + 25i along b and 20 + 6.2i along c. Its lower end is set by the positive ε₁, and just beyond it ε is 6.8 + 6.9i at 15° from c. Its upper end is set by the negative ε₁, and just beyond it ε is −14 + 14i along b.", "r²SCAN puts the filled d bands of Cu and Au too high, so any transitions from them begin too low, in a true metal by some tenths of an eV. These are the figures of the magnetic order that is given, and can change much with that order. The plasma energy and colour can be far off if the moments are false. Local fields would change ε most for light polarised perpendicular to its layers.", "The remaining notes are on the crystal's structure and ground state.", "The crystal lies 24 meV per atom above another structure of this formula, one built by analogy with a form of AgCuO₂, in space group P6_3/mmc.", "The magnetic order is undecided, since the lowest states are too close to rank with confidence."]}, "run_times": {"this_property": ["r²SCAN single point with independent-particle optics (4 atoms, 4,608 k-points, 1,152-point k-mesh for the optics, 43 bands, k·p interpolation between the k-points, spin-polarised): 59 s on 16 vCPUs (AMD EPYC)."]}}